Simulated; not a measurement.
{"formula": "BaCrF5", "space_group": "P2_12_12_1", "property": "surface energy and band edges", "of": {"face": "(1 1 0)", "termination": "half a plane of F, with half a plane of F at 0.28 Å and F at 0.61 Å beneath it as cut"}, "method": {"name": "r²SCAN+U (U = 1 eV on Cr) on a slab, with HSE06 for the band edges that are marked so", "program": "dft", "known_error": "Magnets with a gap are untested, and on ten faces of other crystals ionisation energies were on average 0.8 eV too low in r²SCAN and 0.4 eV off in HSE06, and up to 1.7 and 1.1 too low. No slab in those tests had a U."}, "notes": ["The slab was started in the crystal's magnetic order, and no other was tried at the face.", "The band edges are the crystal's own, and leave out the face's states in the gap.", "The moments are sizes, for each element's outermost atoms, however deep those lie. Each is within a sphere whose radius is about 0.4 of its atom's shortest bond, so a change in that bond at the face changes the value by that alone.", "The cut isn't flat, but goes round some atoms.", "The cut breaks 13.3 Ba–F (2.67 to 3.12 Å) and 1.9 Cr–F (1.95 Å) bonds per nm², for the two new faces together.", "With a U, the d or f electrons at a face may have several states, and no other was sought.", "The slab is bare and stoichiometric. A learned potential (PET-OMat) chose its cut and starting positions, from which r²SCAN+U relaxed it, with its middle held. A reconstruction may have been missed.", "The remaining notes are on the crystal's structure and ground state.", "In our tests on five chlorides and bromides, the gap in r²SCAN with a U was up to 1.5 eV too narrow. We have tested no fluoride, whose gap may be several eV too narrow.", "r²SCAN+U can choose the wrong magnetic order, or give one to a crystal that really has none."], "structure": {"cell": {"a": 4.911, "b": 5.71, "c": 13.941}, "sites": [["Ba", "4a", 0.2284, 0.1592, 0.1583], ["Cr", "4a", 0.1727, 0.1459, 0.4156], ["F", "4a", 0.0139, 0.8702, 0.0021], ["F", "4a", 0.0236, 0.8954, 0.4862], ["F", "4a", 0.1282, 0.6506, 0.1684], ["F", "4a", 0.174, 0.0743, 0.8297], ["F", "4a", 0.1937, 0.6019, 0.8393]], "relaxed_in": "r²SCAN+U (U = 1 eV on Cr)", "starting_structure": "a calculated one from the Materials Project", "slab": {"atoms": 140, "thickness_A": 18.6, "surface_cell": {"a": 7.53, "b": 13.94, "gamma": 90.0}}}, "values": {"surface_energy_J_per_m2": 0.46, "ionisation_energy_eV": 7.29, "electron_affinity_eV": 3.23, "ionisation_energy_hse06_eV": 8.47, "electron_affinity_hse06_eV": 2.63, "gap_at_face_eV": 2.13, "filled_surface_states_above_valence_top_eV": 0.72, "empty_surface_states_below_conduction_bottom_eV": 1.2, "tensile_surface_stress_averaged_over_directions_N_per_m": 0.6, "outer_atoms_move_out_from_slab_middle_A": {"F": -0.12}, "moment_within_spheres_of_topmost_atoms_μB": {"Cr": 2.33}, "their_moment_within_spheres_in_the_crystal_μB": {"Cr": 2.38}}, "ground_state": {"method": "r²SCAN+U", "program": "dft", "energy_above_hull_meV_per_atom": 0, "magnetic_order": "antiferromagnetic"}, "run_times": {"this_property": ["The learned potential PET-OMat, first guess at the structure, which DFT may not use (28 atoms): 19 s on 4 vCPUs (AMD EPYC).", "The learned potential PET-OMat, screening and relaxations of candidate slabs, 4 runs: from 1.9 min (at most 96 atoms, 1 face) to 7.5 min (at most 200 atoms, 5 faces) on 16 vCPUs, summing to 19 min.", "r²SCAN+U relaxation in a fixed cell (28 atoms, 12 k-points, spin-polarised, cell with vacuum, 6 steps): 5 s on one H100 GPU.", "r²SCAN+U single point, 3 runs (28 atoms, spin-polarised): from 59 s (40 k-points) to 2.9 min (42 k-points) on 4 vCPUs, summing to 5.9 min.", "r²SCAN+U relaxation in a fixed cell, 7 runs (spin-polarised, cell with vacuum): from 2.0 min (56 atoms, 12 k-points, 4 steps) to 12 min (140 atoms, 6 k-points, 6 steps) on 16 vCPUs (Intel Xeon), summing to 34 min.", "r²SCAN+U single point, 12 runs (spin-polarised): from 14 s (28 atoms, 9 k-points, cell with vacuum) to 7.8 min (140 atoms, 6 k-points, cell with vacuum) on 16 vCPUs, summing to 27 min.", "r²SCAN+U single point with band energies, 4 runs (spin-polarised, cell with vacuum): from 6.7 min (84 atoms, 10 k-points, bands at 18 k-points) to 16 min (140 atoms, 6 k-points, bands at 14 k-points) on 16 vCPUs (Intel Xeon), summing to 38 min.", "r²SCAN+U single point with band energies (28 atoms, 18 k-points, bands at 1 k-point, spin-polarised): 86 s on 4 vCPUs (Intel Xeon).", "HSE06 single point with band energies (28 atoms, 18 k-points, bands at 4 k-points, spin-polarised): 1.8 min on 16 vCPUs (AMD EPYC).", "HSE06 single point, 4 runs (spin-polarised, cell with vacuum): from 67 s (28 atoms, 9 k-points) to 4.3 min (56 atoms, 3 k-points) on 16 vCPUs (Intel Xeon), summing to 13 min.", "Together these used 36 vCPU-hours and 5 s of an H100.", "These runs were for 4 cuts of its faces together."]}}